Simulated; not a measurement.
{"formula": "Sr3InRhO6", "space_group": "R-3c", "property": "lattice thermal conductivity", "of": {"temperature_K": 600}, "method": {"name": "the phonons' Boltzmann equation with three-phonon, four-phonon and isotope scattering, and wave-like tunnelling between branches, on forces from r²SCAN", "program": "The DFT code, phono3py 4.13 and FourPhonon 1.3, with our own scripts for the force constants", "known_error": "In our test of r²SCAN near 300 K on 7 crystals with such strongly damped phonons, it was typically a factor of 1.4 from the measured value, and mostly too low."}, "notes": ["The crystal is taken as perfectly ordered, and any mixing of its elements on one kind of site, as in a solid solution, would usually lower the conductivity, and greatly if their masses differ widely.", "The conductivity is a mean over directions, for the perfect lattice as it is at 0 K, whether or not that survives to this temperature.", "The force constants were fitted to the forces in 64 randomly displaced supercells, with Born charges found by perturbation theory with r²SCAN.", "The strongest bonds set the cubic forces' share, which says little of a loosely held atom.", "The carriers' medians are weighted by the heat that each mode carries, and that of the free path needn't be the product of the other two. These medians follow whichever modes still carry the heat, so more scattering can raise them.", "Branches are counted from the lowest at each wavevector.", "The phonons' mesh has 375 wavevectors, and a listed mode's share of the heat is that of all its equivalent wavevectors together. The modes nearest Γ also stand for the longer waves that the mesh misses, so their shares, and those of the lowest frequencies, depend on the mesh.", "Tunnelling between branches is in the conductivity, and is left out of the shares of the heat and of the medians.", "The grains' walls are taken to scatter every phonon. The values by axis within one grain have the bulk crystal's tunnelling.", "Wavevectors q are in the reciprocal axes of the conventional cell.", "The remaining notes are on the crystal's structure and ground state.", "The gap of an oxide of Zn, Cd, In or tetravalent Sn in r²SCAN is often half the real one."], "caution": "Some of these results are doubtful; see the notes after them.", "values": {"conductivity_W_per_m_K": 2.9, "conductivity_by_axis_W_per_m_K": {"a": 2.4, "b": 2.4, "c": 4.0}, "isotopically_pure_conductivity_W_per_m_K": 2.9, "conductivity_in_100_nm_grains_W_per_m_K": 2.4, "conductivity_by_axis_within_one_100_nm_grain_W_per_m_K": {"a": 1.9, "b": 1.9, "c": 3.4}, "frequency_below_which_heat_is_carried_in_100_nm_grains_cm-1": {"50%": 80, "90%": 244}, "percent_of_heat_by_the_lowest_three_branches_in_100_nm_grains": 61, "lattice_thermal_diffusivity_mm2_per_s": 1.0, "isochoric_heat_capacity_MJ_per_m3_K": 2.83, "heat_carriers": {"median_free_path_nm": 13, "median_speed_km_per_s": 3.0, "median_lifetime_ps": 3.4, "percent_of_heat_capacity_that_carries_half_the_heat": 0.89}, "frequency_below_which_heat_is_carried_cm-1": {"50%": 69, "90%": 210}, "percent_of_heat_by_frequency_cm-1": {"0 to 50": 36, "50 to 100": 35, "100 to 150": 14, "150 to 200": 5, "200 to 250": 3, "250 to 300": 3, "over 300": 5}, "percent_of_heat_by_branch": {"1": 20, "2": 23, "3": 25, "4": 4, "5": 2, "6": 1, "7 to 66": 26}, "modes_that_carry_the_most_heat": [{"branch": 3, "at": "q = (1/5, 0, 0)", "equivalent_wavevectors": 6, "frequency_cm-1": 45, "speed_km_per_s": 5.5, "lifetime_ps": 12, "percent_of_heat": 6.2}, {"branch": 3, "at": "q = (0, 0, 1/5)", "equivalent_wavevectors": 2, "frequency_cm-1": 37, "speed_km_per_s": 6.2, "lifetime_ps": 23, "percent_of_heat": 3.8}, {"branch": 2, "at": "q = (1/5, 0, 0)", "equivalent_wavevectors": 6, "frequency_cm-1": 25, "speed_km_per_s": 3.1, "lifetime_ps": 20, "percent_of_heat": 3.7}, {"branch": 1, "at": "q = (1/5, 0, 0)", "equivalent_wavevectors": 6, "frequency_cm-1": 24, "speed_km_per_s": 3.0, "lifetime_ps": 16, "percent_of_heat": 2.6}, {"branch": 2, "at": "q = (1/5, 0, 1/5)", "equivalent_wavevectors": 6, "frequency_cm-1": 33, "speed_km_per_s": 3.4, "lifetime_ps": 16, "percent_of_heat": 2.6}, {"branch": 2, "at": "q = (0, 1/5, 1/5)", "equivalent_wavevectors": 6, "frequency_cm-1": 34, "speed_km_per_s": 3.4, "lifetime_ps": 15, "percent_of_heat": 2.6}, {"branch": 3, "at": "q = (1/5, 0, 1/5)", "equivalent_wavevectors": 6, "frequency_cm-1": 57, "speed_km_per_s": 5.5, "lifetime_ps": 5.9, "percent_of_heat": 2.5}, {"branch": 3, "at": "q = (0, 1/5, 1/5)", "equivalent_wavevectors": 6, "frequency_cm-1": 54, "speed_km_per_s": 5.3, "lifetime_ps": 6.1, "percent_of_heat": 2.5}], "heat_capacity_weighted_anharmonic_linewidth_percent_of_frequency": 4.1, "cubic_forces_at_classical_thermal_displacements_percent_of_harmonic": 21, "four_phonon_percent_of_heat_carrying_phonons_scattering": 8, "tunnelling_percent_of_conductivity": 19}, "structure": {"cell": {"a": 9.631, "c": 11.425}, "sites": [["Sr", "18e", 0.3694, 0, 0.25], ["In", "6a", 0, 0, 0.25], ["Rh", "6b", 0, 0, 0], ["O", "36f", 0.0206, 0.1748, 0.385]], "relaxed_in": "r²SCAN", "starting_structure": "a calculated one from the Materials Project"}, "ground_state": {"method": "r²SCAN", "program": "dft", "energy_above_hull_meV_per_atom": 0, "magnetic_order": "none"}, "notes_on_the_results": {"notes": ["The conductivity would be 8% higher without four-phonon scattering, and unchanged in the relaxation-time approximation.", "Our own correction for the longest sound waves, which phono3py's mesh samples poorly, gives 11% of the conductivity.", "Tunnelling isn't calculated again for the mean values without four-phonon scattering, with one isotope of each element and in grains, but is held at 0.55 W/(m K).", "By the fitted force constants, the lowest optical mode at Γ is 103 cm⁻¹, moving the atoms mostly perpendicular to c, with 55% of its kinetic energy on In and 37% on Sr; and the lowest mode of the waves that double the cell, at q = (1/2, 0, 1/2), is 69 cm⁻¹, moving the atoms mostly perpendicular to c, with 46% of its kinetic energy on Sr, 27% on In, 15% on O and 12% on Rh.", "At 600 K its phonons are strongly damped. Heat then also shifts their frequencies, which is left out, and can change the value by a third or more.", "A separate calculation of its harmonic spectrum, by frozen waves, found no imaginary mode at its own wavevectors."]}, "run_times": {"this_property": ["Drawing of randomly displaced supercells: 3 s on 4 vCPUs (AMD EPYC).", "r²SCAN single point, 56 runs: from 11 s (110 atoms, 2 k-points) to 64 s (110 atoms, 2×2×2 k-mesh) on 16 vCPUs (AMD EPYC), summing to 18 min.", "r²SCAN single point, 12 runs (66 atoms, 4 k-points): 24 to 35 s each on 4 vCPUs (AMD EPYC), summing to 6.1 min.", "r²SCAN DFPT permittivity and Born charges with their ground state (22 atoms, 54 k-points, further k-points of its own for the field's response): 24 s on 16 vCPUs (AMD EPYC).", "phono3py and FourPhonon, phonon Boltzmann transport with three-phonon scattering and randomly sampled four-phonon processes, after a fit of force constants to given forces (22 atoms, 375 three-phonon q-points): 6.2 min on 16 vCPUs (Intel Xeon).", "Together these used 6.9 vCPU-hours."]}}